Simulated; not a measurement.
{"material": "amorphous SiO₂/largely crystalline HfO₂ with an oxide layer of 75% Ta and 25% Ba", "family": "dipole layers between amorphous silica and largely crystalline hafnia", "design": {"dopant": "Ta", "codopant": "Ba", "share": 25}, "added_cations_1e14_per_cm2": {"Ba": 1.81, "Ta": 5.44}, "method": "Learned potentials made this structure. NEP89 quenched the two films, and PET-MAD relaxed them, and then, with every mass set to 25 u, melted the middle of the stack at 5000 K, held it at 3200 K for 4.5 ps, cooled it to 1400 K in 9 ps and then to 100 K, and relaxed it. r²SCAN at 500 eV (PAW, Γ point, dipole correction) then relaxed it for up to 12 steps, towards 0.12 eV/Å. Atoms tagged 0 stayed where the potentials put them, and those tagged 2 moved as one body. The undoped stacks' and crystalline oxides' values were calculated beforehand in the DFT code, with the same PAW files. A threshold shift is the vacuum step of a blank, which is the same stack with a layer of HfO₂, less this stack's.", "check_against_measurements": "This method missed its check: for six elements, differences between mean shifts were 0.32 V off, where 0.25 was allowed and predicting no change gives 0.44. That supports a large change's direction, and not its size. The other quantities are unchecked. No measured shift was compared for Ba.", "limits": "There is no silicon channel, gate metal or fixed charge, and the layer was put at the interface by hand. The potentials have no explicit long-range electrostatics. PET-MAD's energies favour large dipoles more than r²SCAN's do, so it probably exaggerates differences between layers. The slab's free faces can set its gap. The melt's height is fixed by an assumed volume for each oxide, which the added thickness mostly repeats.", "note": "This is one small glass. Its step scatters from glass to glass by 0.6 to 1.2 V, depending on the layer, so only the mean of many is a prediction. A state's shares are as the DFT code divides it among the atoms, and another division would give other shares.", "zero_of_the_shifts": "The blank only adds HfO₂ to HfO₂, which should shift nothing, yet its vacuum step lies 0.26 ± 0.05 V from that of the stack with no layer, for an unknown cause. So the zero of these shifts is unsure by about that much, and those from the blank were mostly more negative than the measured ones.", "threshold_shift_of_all_cells_V": {"mean": -0.51, "standard_error": 0.082, "cells": 127, "mean_from_the_stack_with_no_layer": -0.246}, "r2SCAN": {"vacuum_step_hafnia_less_silica_eV": -1.209, "slab_gap_eV": 3.307, "highest_filled_state_shares": {"O": 0.95, "Si": 0.04, "Hf": 0.0, "Ta": 0.0, "Ba": 0.01}, "lowest_empty_state_shares": {"O": 0.34, "Si": 0.01, "Hf": 0.03, "Ta": 0.61, "Ba": 0.0}, "threshold_shift_V": -0.435, "largest_force_left_eV_per_angstrom": 0.949, "dopants": {"Ba": {"effective_coordination_number": 6.69, "oxygen_bond_angstrom": 2.769, "share_of_its_oxygens_on_Si": 0.47, "share_of_its_oxygens_on_Hf": 0.6}, "Ta": {"effective_coordination_number": 4.59, "oxygen_bond_angstrom": 1.904, "share_of_its_oxygens_on_Si": 0.32, "share_of_its_oxygens_on_Hf": 0.6}}, "Si_O_Si_bridges": 41, "oxygens_on_one_Si": 14, "O_O_bonds": 0}, "structure_from_the_learned_potentials": {"cell_angstrom": [10.5, 10.5, 30.0], "elements": "O O O O O O Si Si Si O O O Si O Si Si Si Si O O O O O Si O O O Si O O Si O O O Si O O O Si O O Si O O O O O Si Si O Si O O O O O Si O O Si O Si O Si Si Si O O Si O O O O Hf Hf O Hf Hf O O Hf O O O Hf O O O O O O O Hf O Hf O O O O O Hf Hf O O O Hf Hf Hf O Hf O Hf O O O Hf O Hf O O O O O Hf O O O O O Hf O O Hf O Hf O O O Hf O O Hf Hf O O Ta O Ba O O O O O O O O Ta Ta O O O O O O Ba O Ta Ta Ta", "tags": "1100110000001101000110000111010110110110110000010000101110000101010101111222211212222121212221212122212221121111211212122121111222121111111122121111111111111111111111111", "positions_angstrom": [[4.853, 2.976, 13.275], [6.521, 4.779, 12.552], [2.245, 6.961, 6.088], [9.739, 0.756, 5.301], [1.374, 0.895, 11.074], [5.753, 10.24, 10.697], [4.377, 3.445, 6.869], [8.325, 4.834, 6.649], [2.793, 5.748, 7.016], [3.972, 4.904, 6.237], [1.731, 2.239, 8.939], [9.006, 8.667, 5.629], [5.574, 9.982, 12.28], [5.142, 8.513, 12.748], [6.05, 4.673, 8.877], [8.168, 0.994, 12.436], [5.438, 9.182, 6.705], [8.047, 7.608, 6.426], [8.058, 1.578, 7.072], [3.426, 2.267, 11.159], [3.711, 7.379, 10.938], [2.16, 9.079, 7.838], [0.265, 2.458, 6.878], [9.608, 6.411, 8.66], [4.755, 3.789, 8.429], [7.059, 4.003, 9.996], [2.936, 4.939, 10.481], [0.174, 10.296, 11.276], [3.973, 8.956, 6.03], [9.232, 0.568, 11.282], [6.451, 1.424, 6.949], [7.474, 2.362, 11.961], [0.624, 1.413, 15.57], [10.213, 9.863, 7.508], [9.443, 6.12, 11.801], [8.979, 7.216, 12.857], [1.187, 9.284, 5.43], [5.422, 5.935, 9.645], [6.224, 0.667, 15.997], [9.506, 5.06, 7.762], [0.555, 6.176, 12.128], [3.806, 1.916, 12.712], [5.422, 9.258, 8.348], [1.712, 4.614, 7.488], [3.032, 2.526, 6.755], [6.487, 8.022, 6.299], [5.645, 2.652, 6.237], [3.78, 6.121, 9.871], [9.346, 2.083, 6.211], [3.34, 6.514, 8.328], [2.411, 8.58, 6.302], [6.914, 4.845, 7.496], [7.03, 10.416, 12.853], [8.411, 7.38, 8.035], [0.384, 9.368, 9.978], [0.273, 9.522, 12.663], [2.557, 1.404, 10.067], [0.404, 7.352, 8.431], [8.251, 6.157, 5.712], [1.647, 2.975, 7.51], [6.047, 0.08, 6.146], [3.863, 7.503, 12.546], [5.942, 1.275, 8.482], [7.468, 3.924, 11.558], [10.173, 9.781, 5.887], [5.169, 0.059, 9.245], [8.738, 3.546, 5.728], [3.575, 0.384, 9.384], [0.667, 8.96, 8.452], [4.37, 0.434, 12.801], [2.483, 7.91, 13.249], [3.024, 1.508, 16.665], [4.975, 5.98, 17.456], [2.034, 4.438, 23.167], [9.031, 4.432, 23.173], [0.282, 0.297, 22.875], [0.287, 7.022, 24.268], [5.533, 5.44, 19.404], [2.072, 6.36, 17.172], [7.285, 5.547, 22.888], [5.878, 0.061, 19.468], [7.285, 0.298, 22.882], [5.536, 5.878, 24.699], [0.266, 3.019, 22.684], [3.783, 1.769, 24.268], [9.354, 6.993, 20.71], [2.032, 0.629, 24.685], [0.787, 4.131, 14.796], [5.531, 3.066, 24.652], [2.027, 9.696, 21.067], [2.042, 8.322, 24.631], [3.801, 8.271, 22.68], [0.278, 1.77, 24.267], [7.292, 9.158, 18.872], [3.792, 7.024, 24.267], [1.819, 7.343, 19.858], [9.038, 8.319, 24.645], [8.994, 4.158, 21.078], [2.038, 5.882, 24.691], [2.026, 3.068, 24.634], [5.537, 9.684, 23.163], [7.671, 8.18, 20.554], [9.034, 0.624, 24.693], [3.787, 0.298, 22.873], [5.542, 8.32, 24.643], [7.429, 3.036, 20.521], [0.302, 5.272, 16.439], [5.537, 4.433, 23.176], [5.642, 0.708, 17.537], [3.488, 2.879, 20.556], [2.039, 4.309, 21.101], [0.504, 7.712, 13.443], [5.529, 0.624, 24.691], [6.914, 3.758, 18.608], [0.345, 7.013, 15.345], [7.281, 1.77, 24.275], [7.188, 1.181, 20.301], [9.033, 9.683, 23.166], [3.981, 9.443, 18.666], [9.04, 5.876, 24.697], [3.791, 3.019, 22.687], [9.7, 1.774, 19.993], [3.789, 5.546, 22.883], [0.815, 8.493, 16.979], [8.882, 4.942, 16.559], [5.599, 4.024, 20.949], [2.531, 9.16, 16.242], [9.025, 3.067, 24.651], [7.279, 3.017, 22.69], [2.035, 9.688, 23.16], [7.109, 6.571, 19.444], [0.284, 5.544, 22.882], [3.528, 8.415, 20.493], [1.74, 1.835, 20.304], [0.309, 0.095, 20.269], [9.144, 9.618, 21.012], [8.817, 2.057, 16.773], [4.973, 10.221, 15.462], [0.31, 3.32, 20.539], [3.802, 4.083, 18.832], [0.281, 8.269, 22.682], [7.29, 7.024, 24.274], [7.466, 3.566, 16.706], [7.291, 8.268, 22.685], [5.552, 9.2, 20.974], [9.318, 0.716, 15.584], [8.997, 1.255, 13.818], [7.497, 7.544, 16.849], [6.459, 4.894, 15.402], [9.262, 6.297, 10.207], [10.009, 9.457, 15.864], [6.415, 2.186, 15.551], [2.504, 2.178, 13.652], [10.063, 7.094, 17.887], [1.706, 3.794, 17.077], [7.568, 10.282, 15.858], [1.922, 2.72, 15.439], [3.38, 5.014, 17.212], [4.337, 6.144, 13.388], [0.562, 9.729, 18.507], [4.372, 6.662, 20.301], [3.722, 4.206, 15.481], [8.96, 4.536, 11.912], [0.239, 4.745, 19.033], [1.226, 3.818, 11.734], [4.464, 1.32, 20.067], [3.756, 10.345, 16.949], [0.196, 6.538, 19.586], [5.285, 4.659, 13.992]]}, "structure_after_r2SCAN": {"cell_angstrom": [10.5, 10.5, 30.0], "elements": "O O O O O O Si Si Si O O O Si O Si Si Si Si O O O O O Si O O O Si O O Si O O O Si O O O Si O O Si O O O O O Si Si O Si O O O O O Si O O Si O Si O Si Si Si O O Si O O O O Hf Hf O Hf Hf O O Hf O O O Hf O O O O O O O Hf O Hf O O O O O Hf Hf O O O Hf Hf Hf O Hf O Hf O O O Hf O Hf O O O O O Hf O O O O O Hf O O Hf O Hf O O O Hf O O Hf Hf O O Ta O Ba O O O O O O O O Ta Ta O O O O O O Ba O Ta Ta Ta", "tags": "1100110000001101000110000111010110110110110000010000101110000101010101111222211212222121212221212122212221121111211212122121111222121111111122121111111111111111111111111", "positions_angstrom": [[5.064, 3.138, 13.042], [6.767, 4.929, 12.425], [2.245, 6.961, 6.088], [9.739, 0.756, 5.301], [1.452, 0.928, 11.1], [5.847, 10.288, 10.678], [4.377, 3.445, 6.869], [8.325, 4.834, 6.649], [2.793, 5.748, 7.016], [3.972, 4.904, 6.237], [1.731, 2.239, 8.939], [9.006, 8.667, 5.629], [5.649, 10.12, 12.269], [5.198, 8.662, 12.758], [6.05, 4.673, 8.877], [8.289, 1.064, 12.403], [5.438, 9.182, 6.705], [8.047, 7.608, 6.426], [8.058, 1.578, 7.072], [3.487, 2.369, 11.048], [3.82, 7.505, 10.871], [2.16, 9.079, 7.838], [0.265, 2.458, 6.878], [9.608, 6.411, 8.66], [4.755, 3.789, 8.429], [7.114, 4.0, 9.93], [3.029, 5.029, 10.534], [0.252, 10.326, 11.267], [3.973, 8.956, 6.03], [9.3, 0.562, 11.236], [6.451, 1.424, 6.949], [7.596, 2.41, 11.879], [0.809, 1.816, 15.444], [10.213, 9.863, 7.508], [9.531, 6.145, 11.773], [9.073, 7.179, 12.901], [1.187, 9.284, 5.43], [5.464, 5.96, 9.621], [6.447, 1.159, 15.754], [9.506, 5.06, 7.762], [0.649, 6.236, 12.022], [3.948, 2.111, 12.597], [5.422, 9.258, 8.348], [1.712, 4.614, 7.488], [3.032, 2.526, 6.755], [6.487, 8.022, 6.299], [5.645, 2.652, 6.237], [3.838, 6.197, 9.864], [9.346, 2.083, 6.211], [3.34, 6.514, 8.328], [2.411, 8.58, 6.302], [6.914, 4.845, 7.496], [7.113, 10.536, 12.856], [8.411, 7.38, 8.035], [0.451, 9.394, 9.974], [0.367, 9.533, 12.645], [2.603, 1.428, 10.055], [0.404, 7.352, 8.431], [8.251, 6.157, 5.712], [1.647, 2.975, 7.51], [6.047, 0.08, 6.146], [3.987, 7.596, 12.481], [5.942, 1.275, 8.482], [7.616, 3.958, 11.461], [10.173, 9.781, 5.887], [5.19, 0.058, 9.25], [8.738, 3.546, 5.728], [3.596, 0.371, 9.4], [0.667, 8.96, 8.452], [4.433, 0.598, 12.703], [2.601, 7.886, 13.225], [3.191, 1.915, 16.572], [5.246, 6.51, 17.173], [2.3, 5.067, 22.91], [9.298, 5.06, 22.917], [0.549, 0.925, 22.619], [0.554, 7.65, 24.012], [5.816, 6.072, 19.108], [2.41, 6.787, 16.896], [7.552, 6.176, 22.632], [6.26, 0.688, 19.215], [7.552, 0.926, 22.626], [5.803, 6.506, 24.443], [0.533, 3.647, 22.428], [4.05, 2.397, 24.012], [9.729, 7.541, 20.487], [2.299, 1.257, 24.429], [0.98, 4.534, 14.779], [5.797, 3.695, 24.396], [2.364, 10.277, 20.839], [2.309, 8.95, 24.375], [4.068, 8.899, 22.423], [0.545, 2.398, 24.011], [7.609, 9.721, 18.657], [4.059, 7.652, 24.011], [2.161, 7.888, 19.661], [9.304, 8.947, 24.389], [9.284, 4.678, 20.79], [2.304, 6.51, 24.435], [2.292, 3.697, 24.378], [5.804, 10.312, 22.907], [8.008, 8.71, 20.306], [9.3, 1.252, 24.436], [4.053, 0.926, 22.617], [5.808, 8.948, 24.386], [7.6, 3.694, 20.297], [0.534, 5.64, 16.586], [5.803, 5.061, 22.919], [5.9, 1.295, 17.296], [3.798, 3.512, 20.332], [2.119, 5.113, 20.755], [0.623, 7.73, 13.396], [5.795, 1.252, 24.434], [7.112, 4.351, 18.384], [0.426, 7.374, 15.365], [7.548, 2.398, 24.019], [7.619, 1.844, 19.96], [9.299, 10.311, 22.91], [4.329, 10.055, 18.507], [9.307, 6.505, 24.44], [4.058, 3.648, 22.43], [10.171, 2.18, 19.52], [4.056, 6.174, 22.627], [1.125, 8.813, 16.915], [9.105, 5.361, 16.432], [5.841, 4.729, 20.741], [2.807, 9.534, 16.108], [9.291, 3.695, 24.394], [7.546, 3.645, 22.434], [2.302, 10.316, 22.903], [7.449, 7.119, 19.179], [0.55, 6.173, 22.626], [3.871, 9.023, 20.27], [2.141, 2.417, 20.247], [0.624, 0.529, 20.033], [9.418, 10.184, 20.769], [8.975, 2.43, 16.649], [5.178, 10.74, 15.246], [0.562, 3.724, 20.249], [4.102, 4.687, 18.636], [0.548, 8.898, 22.426], [7.556, 7.652, 24.018], [7.711, 4.005, 16.522], [7.558, 8.896, 22.428], [5.862, 9.874, 20.744], [9.549, 1.044, 15.528], [9.205, 1.41, 13.704], [7.909, 7.982, 16.559], [6.697, 5.272, 15.23], [9.23, 6.372, 10.204], [10.168, 9.813, 15.958], [6.656, 2.665, 15.232], [2.688, 2.479, 13.563], [10.568, 7.389, 17.938], [2.06, 4.202, 16.979], [7.745, 10.706, 15.687], [2.115, 3.133, 15.324], [3.7, 5.451, 16.937], [4.556, 6.23, 13.216], [0.966, 10.177, 18.323], [4.728, 7.292, 20.081], [3.987, 4.457, 15.287], [9.132, 4.522, 11.799], [0.48, 5.12, 18.741], [1.271, 3.855, 11.661], [4.961, 2.103, 19.886], [3.988, 10.789, 16.751], [0.692, 6.821, 19.717], [5.536, 4.796, 13.86]]}, "run_times": ["melt and quench of 2 cells with the learned potential PET-MAD, 64 runs (169 atoms): 2,035 to 5,130 s each on 4 vCPUs (AMD EPYC, Intel Xeon).", "r²SCAN relaxation, 128 runs (169 atoms): 124 to 1,449 s each on 16 vCPUs (AMD EPYC, Intel Xeon).", "HSE06 single point, 4 runs (169 atoms): 440 to 736 s each on 16 vCPUs (AMD EPYC, Intel Xeon)."]}